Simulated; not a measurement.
{"formula": "BiAlSe2", "space_group": "C2/c", "property": "optical response and colour of a metal", "method": {"name": "r²SCAN+rVV10", "program": "dft", "known_error": "In our tests on 21 metals, its reflectance near 633 nm missed the measured one by 4 percentage points in the median, but by 19 to 28 in copper, TiN and AuAl₂, and in an earlier test by 38 in VN."}, "notes": ["The spectrum is that of independent particles, without local fields or spin–orbit coupling. The free electrons' damping isn't calculated, but taken as 0.1 eV. The transitions between bands are smeared by 0.1 eV, and their lifetimes, which would smooth peaks and dips, are left out.", "A reflectance is a flat surface's at normal incidence, and the colour is that of its mirror reflection in daylight. They and ε are means over polarisations. The film is free-standing and has that mean ε, and the sunlight is AM1.5G. The sphere is far smaller than the wavelength, and a value for a range is a mean over photon energy. The dip is the lowest clear local minimum from 390 to 750 nm, and its place is only rough.", "The lowest plasmon is taken as the first energy at which ε₁ rises through zero with an ε₂ under 2, or under 5 if that zero is sharp. The strongest peak of energy loss can lie far higher. Over 8 eV ε₁ often grazes zero, so the plasmon can be many eV wide, and another zero could have counted. Its energy hasn't been tested against measurement."], "values": {"unscreened_plasma_energy_of_free_electrons_eV": 4.27, "least_unscreened_plasma_energy_over_polarisations_eV": 0.71, "polarisation_of_plasmon_and_onset": "in the direction in which the crystal conducts best", "lowest_plasmon_eV": 17.39, "interband_onset_eV": null, "reflectance_percent": {"450 nm": 38, "550 nm": 41, "633 nm": 33, "650 nm": 33}, "permittivity_at_633_nm": {"ε1": 11, "ε2": 8.9}, "dip_in_reflectance": {"wavelength_nm": 680, "reflectance_percent": 33}, "interband_ε2": {"0.5 eV": 0.32, "0.75 eV": 0.18, "1 eV": 0.6, "1.25 eV": 1.4, "1.5 eV": 2.5, "2 eV": 9.1, "3 eV": 10, "5 eV": 6.3}, "colour_CIELAB": {"L*": 69, "a*": -6, "b*": 1, "C*": 6}, "sunlight_absorbed_by_an_opaque_piece_percent": 52, "daylight_through_a_10_nm_film_percent": 35, "width_of_hyperbolic_range_eV": 1.25, "absorption_of_a_small_sphere_in_water_um2_per_um3": {"400 to 700 nm": 17, "700 to 1350 nm": 13}, "mean_interband_ε2_from_800_to_2500_nm": 0.93}, "structure": {"cell": {"a": 17.278, "b": 3.649, "c": 6.361, "beta": 97.2}, "sites": [["Bi", "4e", 0, 0.1867, 0.25], ["Al", "4c", 0.25, 0.25, 0], ["Se", "8f", 0.1686, 0.2435, 0.3051]], "relaxed_in": "r²SCAN+rVV10", "starting_structure": "a calculated one from the Alexandria database"}, "ground_state": {"method": "r²SCAN+rVV10", "program": "dft", "energy_above_hull_meV_per_atom": 65, "magnetic_order": "none"}, "notes_on_the_results": {"notes": ["The free electrons' plasma energy is 4.27 eV (5.4 along c, 5.0 along b and 0.7 perpendicular to the bc plane). The plasmon is given for light polarised in the direction in which the crystal conducts best. That polarisation's ε₁ first rises through zero at 1.75 eV, but with an ε₂ of 3.1 that is too damped to count as a plasmon. With such a loss a zero counts only if its width is under a fifth of its energy, and this one's width is 0.52 eV. The lowest zero that is sharp, or has little loss, is the plasmon at 17.39 eV.", "Up to 8 eV, the mean ε₂ of the transitions between bands has local peaks of 13 at 2.2 eV and 9.0 at 5.7 eV. For light polarised in the direction in which the crystal conducts best, the ε₂ of the transitions between bands is already over 1 at 0.3 eV, the lowest energy that is looked at, so no onset is given. But it falls under 1 higher up. Counting only energies below 5 eV, it stays there longest from 0.47 eV, and that stretch ends at 1.15 eV. A clear window, in which it stays under 1 just above the plasmon, is looked for only where the plasmon lies under 5 eV.", "At 633 nm, by axis, ε is 2.5 + 3.4i along c, 7.0 + 9.7i along b and 24 + 14i perpendicular to the bc plane. Depending on the polarisation, the reflectance runs from 17 to 48%, a contrast of 30 points by the unrounded values.", "Between 0.5 and 5 eV, a small sphere of it in water absorbs with its most prominent peak at 1.51 eV, where its cross-section for each volume is 23 μm² per μm³ and ε is −3.6 + 2.8i for the polarisation that absorbs most. The sphere's plasmon needs ε₁ near −3.5 and a small ε₂.", "From 0.3 eV, the lowest energy that is looked at, to 1.55 eV the crystal is hyperbolic: ε₁ is negative for one polarisation and positive for another, and in both larger in size than ε₂. The loss matters least at 0.86 eV, where ε is −32 + 4.9i along c and 18 + 0.35i perpendicular to the bc plane. Its upper end is set by the negative ε₁, and just beyond it ε is −2.8 + 2.8i along c."]}, "run_times": {"this_property": ["r²SCAN+rVV10 single point with independent-particle optics (8 atoms, 360 k-points, 180-point k-mesh for the optics, 107 bands, k·p interpolation between the k-points): 31 s on 16 vCPUs (Intel Xeon)."]}}